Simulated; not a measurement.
{"formula": "Pb3(PO4)2", "space_group": "C2/c", "property": "spin–orbit splittings at the band edges", "method": {"name": "r²SCAN with spin–orbit coupling", "program": "dft", "known_error": "In our tests on 11 semiconductors with no atom heavier than tellurium, r²SCAN's split-off energies were typically 5% under the measured ones (in Carrier and Wei, arXiv:cond-mat/0403409), while its gaps are usually too narrow, and its spin splittings have had only one test against measurement (Sakano et al., arXiv:1205.3005)."}, "notes": ["The bands, and so the gap, were made self-consistent with spin–orbit coupling, with no atom moved.", "The crystal has an inversion, which with time reversal keeps every level twofold, so no band's spins are split.", "Coordinates of k are in the reciprocal axes of the conventional cell.", "The remaining notes are on the crystal's structure and ground state.", "The gap in r²SCAN is typically 20 to 30% too narrow, by our tests.", "With spin–orbit coupling a gap in r²SCAN is usually too narrow, so it needn't be nearer the real one than the gap without."], "values": {"r²SCAN_gap_without_the_coupling_eV": 3.86, "r²SCAN_gap_with_the_coupling_eV": 3.57, "valence_top_at": "zone-boundary point k = (1, 0, 0)", "conduction_bottom_at": "zone-boundary point k = (1, 0, 0)", "valence_spin_splitting_meV": 0, "valence_spin_splitting_coefficient_α_eV_Å": 0, "conduction_spin_splitting_meV": 0, "conduction_spin_splitting_coefficient_α_eV_Å": 0}, "structure": {"cell": {"a": 11.008, "b": 8.802, "c": 8.897, "beta": 113.11}, "sites": [["Pb", "4e", 0, 0.0869, 0.25], ["Pb", "8f", 0.1474, 0.4538, 0.9389], ["P", "8f", 0.2133, 0.2017, 0.6994], ["O", "8f", 0.134, 0.3022, 0.2374], ["O", "8f", 0.1589, 0.0817, 0.5612], ["O", "8f", 0.1579, 0.3609, 0.6429], ["O", "8f", 0.1734, 0.157, 0.8429]], "relaxed_in": "r²SCAN", "starting_structure": "a measured one from the Crystallography Open Database"}, "ground_state": {"method": "r²SCAN", "program": "dft", "energy_above_hull_meV_per_atom": 0, "magnetic_order": "none"}, "notes_on_the_results": {"notes": ["Without the coupling, neither edge is a threefold level that lies clear of the other bands, so no split-off energy is given."]}, "run_times": {"this_property": ["r²SCAN+SOC single point with band energies (26 atoms, 30 k-points, with a search for the band edges over many further k-points): 30 s on 16 vCPUs (AMD EPYC)."]}}